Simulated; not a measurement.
{"material": "amorphous Si₈₂Al₁₈ oxynitride with 67% N", "nominal_atomic_percent": {"Al": 7.41, "N": 39.44, "O": 19.42, "Si": 33.73}, "how_its_cells_were_made": "The learned potential PET-MAD-S 1.6 cooled 6 melts of about 100 atoms (starting temperature 3600 to 4200 K) at 79 to 92 K/ps, with its pressure corrected to DFT's, to 45% of their starting temperature, and then to 300 K in a few ps. VASP, in r²SCAN+rVV10 without spin, then relaxed each glass's atoms and volume at 0 K. Springs kept the hot anions from pairing. So fast a quench leaves more disorder than a real glass has, and the composition may really crystallise or unmix.", "cell": "Number 6 of 6. One cell's values scatter about the glass's.", "atoms_in_the_cell": {"Al": 7, "N": 39, "O": 18, "Si": 33}, "structure": {"method": "A learned potential's quench, last relaxed in r²SCAN+rVV10 by our DFT code.", "cubic_cell_side_angstrom": 10.299, "positions_angstrom": {"Al": [[2.52, 7.64, 3.77], [8.94, 4.07, 3.08], [10.02, 1.1, 7.36], [1.08, 9.56, 6.0], [7.65, 7.09, 3.8], [4.06, 6.49, 1.44], [6.14, 9.8, 5.4]], "N": [[6.72, 10.18, 2.01], [2.19, 9.03, 7.31], [4.64, 4.83, 8.1], [2.48, 8.98, 10.08], [4.44, 3.21, 10.17], [7.2, 4.26, 9.13], [1.87, 3.6, 4.95], [7.8, 4.73, 6.48], [0.62, 0.58, 8.92], [5.54, 2.46, 2.27], [7.39, 5.23, 3.72], [8.94, 7.6, 4.93], [4.51, 0.6, 0.55], [6.25, 8.47, 4.0], [5.76, 2.09, 8.02], [3.16, 6.19, 9.97], [7.26, 7.17, 1.96], [8.07, 4.29, 1.44], [3.32, 4.21, 2.54], [3.44, 1.59, 3.9], [0.34, 4.92, 2.61], [1.05, 1.58, 3.29], [2.11, 1.73, 0.81], [7.14, 8.9, 6.61], [3.69, 8.2, 5.08], [4.66, 6.38, 3.3], [4.71, 7.92, 7.72], [5.62, 6.2, 5.78], [3.23, 1.01, 8.58], [2.22, 7.1, 1.97], [9.78, 2.85, 10.01], [9.09, 10.05, 3.64], [1.1, 1.05, 6.01], [5.18, 3.79, 4.72], [2.41, 5.81, 4.42], [4.66, 10.29, 6.39], [7.16, 1.81, 0.01], [1.84, 3.87, 8.79], [4.8, 8.22, 1.28]], "O": [[10.07, 0.54, 1.21], [0.48, 6.78, 0.23], [1.1, 8.68, 4.41], [5.47, 5.14, 1.29], [6.48, 9.79, 9.0], [9.95, 3.04, 7.27], [6.62, 6.74, 8.36], [2.83, 9.82, 2.32], [2.55, 5.79, 7.12], [0.16, 5.28, 6.08], [8.5, 1.93, 2.77], [9.52, 5.1, 8.7], [8.3, 1.1, 7.77], [9.78, 9.42, 6.69], [9.26, 3.36, 4.67], [9.94, 7.63, 2.53], [8.81, 7.06, 7.62], [6.44, 1.08, 4.42]], "Si": [[8.69, 8.21, 6.51], [2.04, 9.98, 8.71], [0.48, 1.47, 0.05], [5.61, 3.65, 8.88], [8.11, 3.34, 0.02], [6.31, 8.49, 8.01], [1.75, 5.09, 5.88], [3.7, 8.82, 6.65], [8.06, 5.59, 8.09], [3.48, 1.78, 10.09], [7.62, 0.59, 3.26], [9.91, 0.98, 2.74], [3.7, 9.44, 0.93], [2.94, 5.1, 8.65], [6.21, 8.51, 2.14], [5.04, 2.23, 3.9], [2.04, 7.35, 0.16], [0.57, 6.47, 1.85], [6.01, 1.18, 1.12], [4.51, 1.11, 7.57], [2.48, 1.12, 2.45], [7.07, 1.07, 8.74], [0.2, 3.82, 8.77], [5.06, 7.36, 4.6], [9.35, 4.07, 6.09], [5.2, 6.3, 7.47], [7.0, 5.49, 1.96], [1.83, 1.91, 4.82], [1.77, 4.46, 3.39], [9.83, 8.51, 3.87], [6.59, 4.84, 5.23], [4.61, 3.7, 1.48], [4.04, 4.98, 3.99]]}}, "density": {"method": "The volume that VASP's r²SCAN+rVV10 gave after the learned potential's quench.", "known_error": "It was 4% from the measured density (root mean square) in 45 oxide glasses and dense films.", "g_per_cm3": 2.96}, "thermal_conductivity": {"method": "Calculated by the harmonic theory of Allen and Feldman, in r²SCAN+rVV10 without spin, by our plane-wave PAW DFT code. That relaxed the cell's atoms again at its volume, to 0.003 eV/Å, and found its force constants by perturbation theory, at 500 eV and Γ. They were interpolated to 4×4×4 wavevectors, with the long-ranged forces of the Born charges. A mode's diffusivity sums its couplings to the others by the heat flux, and we gave that sum's delta function a Gaussian's standard deviation of 1.8 meV, which is four spacings of the lower half of the modes. The modes have Bose–Einstein statistics, and the structure is frozen at every temperature. Anharmonicity, the long free paths of sound waves, any electrons' heat and a film's interfaces are left out.", "known_error": "It usually reads low, and it failed its check on films. For about 55 bulk oxide glasses at room temperature, it gave a median 0.8 of the measured value, and 0.65 to 1.1 for eight in ten. About a quarter of those were measured as diffusivities, which we multiplied by our own heat capacities. For 19 oxide and nitride films the median was 0.8 too, but that range was 0.5 to 1.6, and it predicted the changes between one laboratory's films no better than assuming none. In–Zn and In–Ga–Zn oxides read 0.45 to 0.75, and no oxide of Hf or Zr could be checked. Other temperatures are nearly unchecked, and the cold values can be much lower still, as Si₃N₄'s was at 100 K.", "cautions": ["Some of these results are doubtful; see the notes after them."], "at_300_k_w_per_m_k": 1.25, "along_x_y_and_z_at_300_k_w_per_m_k": [1.3, 1.26, 1.19], "by_temperature_w_per_m_k": {"100 K": 0.462, "150 K": 0.745, "200 K": 0.964, "250 K": 1.13, "300 K": 1.25, "400 K": 1.42, "500 K": 1.52, "600 K": 1.59}, "notes_on_the_results": {"cautions": ["In this cell, halving or doubling the Gaussian changes the value at 100 K by 17%."]}}, "dielectric_response": {"method": "Perturbation theory in r²SCAN+rVV10 by our DFT code, on a shifted 2×2×2 mesh, with the ions' part from the harmonic modes at Γ. One soft mode can dominate that part in a cell.", "known_error": "These weren't themselves checked against measurements. In 356 oxide cells both constants were a median 2% above those of a method in VASP, whose static constant erred by about 25% against measured oxides. That one was 1.6 to 1.8 times too high for five of nine films with much La or Zr, and only 0.4 to 0.6 of the four highest measured constants, those of Nb₂O₅, SrTa₂O₆, LaLuO₃ and a bismuth borate.", "electronic_dielectric_constant": 3.6, "static_dielectric_constant": 7.85, "mean_born_charges_e": {"Al": 2.89, "N": -2.32, "O": -1.96, "Si": 3.2}}, "run_times": ["r²SCAN+rVV10 relaxation, perturbation theory with a field and Allen–Feldman sums in our DFT code (97 atoms): 325 s on 16 vCPUs (AMD EPYC)."]}